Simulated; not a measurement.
{"material": "amorphous SiO₂/largely crystalline HfO₂ with an oxide layer of 75% Nd and 25% Sm", "family": "dipole layers between amorphous silica and largely crystalline hafnia", "design": {"dopant": "Sm", "codopant": "Nd", "share": 75}, "added_cations_1e14_per_cm2": {"Nd": 5.44, "Sm": 1.81}, "method": "Learned potentials made this structure. NEP89 quenched the two films, and PET-MAD relaxed them, and then, with every mass set to 25 u, melted the middle of the stack at 5000 K, held it at 3200 K for 4.5 ps, cooled it to 1400 K in 9 ps and then to 100 K, and relaxed it. r²SCAN in our DFT code at 500 eV (PAW, Γ point, dipole correction) then relaxed it for up to 12 steps, towards 0.12 eV/Å. Atoms tagged 0 stayed where the potentials put them, and those tagged 2 moved as one body. The undoped stacks' and crystalline oxides' values were calculated beforehand in our DFT code, with the same PAW files. A threshold shift is the vacuum step of a blank, which is the same stack with a layer of HfO₂, less this stack's. The learned potential is poor for open 4f shells, so it melted La in place of Nd, and only the DFT relaxation tells the two apart. There Nd is trivalent, with its 4f electrons held in the core, so their levels are left out of the gap. The learned potential is poor for open 4f shells, so it melted Y in place of Sm, and only the DFT relaxation tells the two apart. There Sm is trivalent, with its 4f electrons held in the core, so their levels are left out of the gap.", "check_against_measurements": "This method missed its check: for six elements, differences between mean shifts were 0.32 V off, where 0.25 was allowed and predicting no change gives 0.44. That supports a large change's direction, and not its size. The other quantities are unchecked. No measured shift was compared for Nd. No measured shift was compared for Sm.", "limits": "There is no silicon channel, gate metal or fixed charge, and the layer was put at the interface by hand. The potentials have no explicit long-range electrostatics. PET-MAD's energies favour large dipoles more than r²SCAN's do, so it probably exaggerates differences between layers. The slab's free faces can set its gap. The melt's height is fixed by an assumed volume for each oxide, which the added thickness mostly repeats.", "note": "This is one small glass. Its step scatters from glass to glass by 0.6 to 1.2 V, depending on the layer, so only the mean of many is a prediction. A state's shares are as our DFT code divides it among the atoms, and another division would give other shares.", "caution": "Some of these results are doubtful; see the notes after them.", "zero_of_the_shifts": "The blank only adds HfO₂ to HfO₂, which should shift nothing, yet its vacuum step lies 0.26 ± 0.05 V from that of the stack with no layer, for an unknown cause. So the zero of these shifts is unsure by about that much, and those from the blank were mostly more negative than the measured ones.", "threshold_shift_of_all_cells_V": {"mean": -0.48, "standard_error": 0.07, "cells": 128, "mean_from_the_stack_with_no_layer": -0.215}, "r2SCAN": {"vacuum_step_hafnia_less_silica_eV": -2.331, "slab_gap_eV": 3.43, "highest_filled_state_shares": {"O": 0.94, "Si": 0.02, "Hf": 0.0, "Nd": 0.03, "Sm": 0.0}, "lowest_empty_state_shares": {"O": 0.39, "Si": 0.0, "Hf": 0.61, "Nd": 0.0, "Sm": 0.0}, "threshold_shift_V": 0.903, "largest_force_left_eV_per_angstrom": 0.095, "dopants": {"Nd": {"effective_coordination_number": 5.38, "oxygen_bond_angstrom": 2.384, "share_of_its_oxygens_on_Si": 0.52, "share_of_its_oxygens_on_Hf": 0.52}, "Sm": {"effective_coordination_number": 5.54, "oxygen_bond_angstrom": 2.322, "share_of_its_oxygens_on_Si": 0.25, "share_of_its_oxygens_on_Hf": 0.83}}, "Si_O_Si_bridges": 41, "oxygens_on_one_Si": 14, "O_O_bonds": 0}, "structure_from_the_learned_potentials": {"cell_angstrom": [10.5, 10.5, 30.0], "elements": "O Si Si Si O O O Si O O O Si Si O Si O Si Si Si O Si O O Si O O O Si Si O O O O O Si O O Si O O Si O O O O Si O O Si O O O O Si O Si O O O Si Si O O Si O O O O O O O O O O O O O O O Hf O O O Hf O O O Hf O O Hf O Hf O O O O Hf O O O Hf O O Hf O O Hf Hf Hf O O O Hf O Hf O O O O O Hf Hf Hf Hf O O O Hf Hf O O Hf O O O Hf Hf Hf O Hf O O O Nd O Sm O O O Sm O O Nd O O Nd Nd Nd O O O O Nd", "tags": "00111100000110111001000110100110001110100111110011010100111110001101111012212111111212121221211121122221122121122121221212122111122212221121222111111111111111111111", "positions_angstrom": [[3.377, 3.662, 6.143], [4.443, 4.417, 7.127], [7.148, 6.48, 9.339], [0.036, 0.502, 15.464], [10.247, 5.83, 11.646], [0.465, 7.765, 14.518], [4.053, 10.207, 8.591], [3.452, 9.07, 7.588], [10.32, 10.194, 5.956], [0.429, 7.787, 7.24], [9.6, 4.135, 7.454], [3.081, 10.114, 12.415], [4.837, 0.261, 9.874], [0.727, 4.237, 5.499], [6.166, 5.742, 15.875], [4.738, 1.858, 10.122], [0.45, 8.835, 13.29], [1.226, 7.245, 8.588], [0.24, 4.218, 8.573], [6.733, 2.45, 14.454], [5.361, 7.169, 7.071], [0.87, 9.965, 8.411], [9.397, 2.346, 5.466], [9.833, 7.269, 10.939], [0.553, 1.148, 10.436], [4.699, 8.564, 6.684], [7.991, 1.72, 10.96], [9.644, 3.925, 5.867], [10.428, 0.563, 9.086], [1.866, 9.024, 12.483], [9.051, 10.286, 9.52], [4.219, 6.012, 7.004], [7.773, 5.666, 8.098], [6.551, 6.678, 6.079], [1.538, 2.063, 11.333], [2.064, 6.696, 16.506], [10.055, 3.855, 10.0], [0.819, 9.331, 6.911], [1.938, 9.156, 17.631], [2.749, 7.837, 8.426], [1.814, 3.294, 6.346], [8.377, 7.221, 10.169], [2.383, 1.08, 12.298], [5.266, 9.493, 16.83], [6.183, 4.28, 12.736], [5.545, 3.466, 13.975], [6.019, 4.172, 6.734], [0.948, 5.666, 8.684], [7.756, 0.238, 10.409], [6.38, 10.436, 9.577], [9.992, 1.498, 7.833], [9.836, 8.287, 12.218], [1.41, 1.772, 5.935], [3.946, 3.272, 10.063], [2.364, 9.515, 6.46], [7.235, 5.285, 6.589], [4.188, 2.646, 13.889], [2.415, 2.873, 10.289], [0.515, 7.766, 9.957], [10.036, 4.181, 11.619], [5.525, 5.285, 11.641], [4.112, 3.984, 8.651], [5.928, 7.349, 8.599], [10.37, 1.303, 6.252], [5.218, 6.722, 12.229], [0.724, 3.169, 12.187], [1.483, 3.366, 7.944], [7.553, 9.856, 11.768], [4.196, 9.967, 11.194], [6.538, 5.413, 10.37], [4.252, 4.403, 11.151], [8.346, 4.826, 5.472], [7.444, 7.231, 18.489], [3.494, 5.368, 22.717], [10.492, 0.116, 22.714], [8.723, 1.738, 20.868], [6.992, 7.895, 22.527], [5.352, 1.637, 17.014], [1.722, 1.37, 20.836], [3.415, 7.829, 20.462], [1.812, 3.807, 20.135], [3.393, 0.981, 18.83], [7.676, 0.064, 17.541], [10.493, 3.894, 24.103], [10.021, 9.74, 16.371], [8.741, 2.6, 24.474], [3.827, 3.784, 18.491], [1.743, 1.23, 22.996], [1.857, 9.119, 20.4], [5.242, 7.852, 24.482], [3.494, 3.892, 24.099], [1.489, 1.018, 15.901], [5.244, 1.229, 22.997], [0.065, 6.84, 18.54], [1.715, 6.639, 20.939], [9.127, 7.142, 16.415], [3.491, 2.641, 22.513], [8.648, 0.389, 19.249], [5.27, 1.48, 20.778], [1.747, 5.04, 24.533], [3.493, 0.114, 22.711], [8.743, 6.486, 23.014], [1.742, 2.6, 24.467], [7.094, 9.777, 19.974], [0.5, 7.947, 16.658], [8.743, 10.296, 24.53], [10.494, 5.37, 22.721], [7.008, 7.848, 20.296], [10.492, 9.149, 24.109], [1.57, 0.083, 19.046], [9.709, 4.281, 19.337], [5.243, 2.598, 24.469], [10.485, 2.645, 22.516], [8.765, 5.646, 18.048], [5.243, 5.039, 24.532], [0.132, 7.765, 20.381], [10.484, 7.896, 22.528], [8.74, 7.853, 24.489], [10.029, 9.466, 19.482], [6.992, 2.643, 22.514], [5.036, 3.999, 20.704], [8.742, 1.233, 22.999], [6.772, 2.971, 20.484], [5.245, 6.481, 23.01], [6.994, 3.892, 24.102], [7.563, 4.982, 16.359], [5.315, 6.741, 20.774], [10.483, 1.469, 18.831], [5.518, 0.232, 18.462], [3.493, 9.148, 24.106], [6.995, 5.368, 22.719], [1.744, 10.295, 24.528], [0.091, 2.835, 20.38], [5.242, 10.295, 24.528], [1.74, 7.853, 24.481], [8.745, 5.041, 24.534], [5.049, 5.229, 19.064], [3.486, 2.588, 20.233], [6.993, 9.147, 24.108], [7.021, 4.557, 19.077], [1.743, 6.482, 23.011], [6.994, 0.115, 22.714], [3.491, 7.893, 22.525], [8.77, 6.972, 20.856], [9.425, 5.517, 14.67], [8.989, 3.984, 12.825], [3.817, 7.911, 17.239], [3.975, 9.923, 13.747], [7.355, 9.892, 14.474], [3.392, 6.503, 18.946], [7.582, 8.82, 16.259], [0.033, 10.328, 13.882], [9.401, 1.651, 15.386], [7.488, 2.408, 16.616], [6.568, 7.062, 15.04], [5.314, 4.589, 15.154], [8.346, 1.259, 13.16], [6.027, 8.685, 13.031], [3.767, 1.096, 15.456], [10.128, 4.739, 16.664], [7.048, 1.82, 18.947], [5.261, 6.139, 17.167], [4.577, 8.957, 19.294], [1.64, 4.902, 18.0]]}, "structure_after_r2SCAN": {"cell_angstrom": [10.5, 10.5, 30.0], "elements": "O Si Si Si O O O Si O O O Si Si O Si O Si Si Si O Si O O Si O O O Si Si O O O O O Si O O Si O O Si O O O O Si O O Si O O O O Si O Si O O O Si Si O O Si O O O O O O O O O O O O O O O Hf O O O Hf O O O Hf O O Hf O Hf O O O O Hf O O O Hf O O Hf O O Hf Hf Hf O O O Hf O Hf O O O O O Hf Hf Hf Hf O O O Hf Hf O O Hf O O O Hf Hf Hf O Hf O O O Nd O Sm O O O Sm O O Nd O O Nd Nd Nd O O O O Nd", "tags": "00111100000110111001000110100110001110100111110011010100111110001101111012212111111212121221211121122221122121122121221212122111122212221121222111111111111111111111", "positions_angstrom": [[3.377, 3.662, 6.143], [4.443, 4.417, 7.127], [7.156, 6.489, 9.325], [0.166, 0.651, 15.285], [10.27, 5.87, 11.666], [0.556, 7.89, 14.428], [4.053, 10.207, 8.591], [3.452, 9.07, 7.588], [10.32, 10.194, 5.956], [0.429, 7.787, 7.24], [9.6, 4.135, 7.454], [3.13, 10.189, 12.385], [4.846, 0.318, 9.846], [0.727, 4.237, 5.499], [6.346, 5.891, 15.753], [4.664, 1.895, 10.154], [0.483, 8.935, 13.182], [1.226, 7.245, 8.588], [0.24, 4.218, 8.573], [6.81, 2.549, 14.38], [5.361, 7.169, 7.071], [0.87, 9.965, 8.411], [9.397, 2.346, 5.466], [9.84, 7.289, 10.919], [0.606, 1.155, 10.411], [4.699, 8.564, 6.684], [8.053, 1.802, 10.934], [9.644, 3.925, 5.867], [10.428, 0.563, 9.086], [1.91, 9.107, 12.404], [9.056, 10.304, 9.534], [4.219, 6.012, 7.004], [7.773, 5.666, 8.098], [6.551, 6.678, 6.079], [1.535, 2.105, 11.326], [2.191, 6.881, 16.391], [10.047, 3.894, 10.016], [0.819, 9.331, 6.911], [2.095, 9.374, 17.541], [2.749, 7.837, 8.426], [1.814, 3.294, 6.346], [8.389, 7.227, 10.159], [2.451, 1.155, 12.265], [5.401, 9.844, 16.706], [6.211, 4.402, 12.703], [5.622, 3.583, 13.948], [6.019, 4.172, 6.734], [0.948, 5.666, 8.684], [7.765, 0.328, 10.382], [6.396, 10.58, 9.52], [9.992, 1.498, 7.833], [9.848, 8.344, 12.17], [1.41, 1.772, 5.935], [3.921, 3.34, 10.086], [2.364, 9.515, 6.46], [7.235, 5.285, 6.589], [4.257, 2.772, 13.89], [2.376, 3.013, 10.334], [0.525, 7.78, 9.95], [10.016, 4.214, 11.635], [5.535, 5.379, 11.603], [4.112, 3.984, 8.651], [5.928, 7.349, 8.599], [10.37, 1.303, 6.252], [5.272, 6.849, 12.133], [0.657, 3.142, 12.207], [1.483, 3.366, 7.944], [7.523, 9.943, 11.723], [4.276, 10.004, 11.199], [6.554, 5.416, 10.342], [4.254, 4.488, 11.151], [8.346, 4.826, 5.472], [7.674, 7.488, 18.414], [3.725, 5.66, 22.612], [10.724, 0.41, 22.609], [8.943, 2.0, 20.761], [7.224, 8.188, 22.422], [5.51, 1.935, 16.945], [1.939, 1.629, 20.742], [3.65, 8.107, 20.343], [2.025, 4.07, 20.102], [3.583, 1.234, 18.731], [7.866, 0.359, 17.416], [10.725, 4.186, 23.998], [10.162, 9.913, 16.244], [8.973, 2.893, 24.369], [3.968, 4.078, 18.415], [1.975, 1.523, 22.892], [2.089, 9.385, 20.307], [5.474, 8.145, 24.377], [3.725, 4.185, 23.994], [1.67, 1.073, 15.625], [5.476, 1.522, 22.892], [0.248, 7.097, 18.456], [1.934, 6.918, 20.828], [9.312, 7.263, 16.315], [3.723, 2.934, 22.408], [8.867, 0.666, 19.106], [5.505, 1.748, 20.652], [1.978, 5.333, 24.428], [3.725, 0.407, 22.606], [8.975, 6.778, 22.909], [1.974, 2.892, 24.362], [7.366, 10.059, 19.886], [0.662, 8.142, 16.569], [8.975, 10.589, 24.426], [10.726, 5.662, 22.616], [7.222, 8.137, 20.189], [10.724, 9.442, 24.004], [1.766, 0.322, 18.947], [9.957, 4.565, 19.292], [5.475, 2.892, 24.364], [10.717, 2.938, 22.411], [8.953, 5.842, 17.944], [5.475, 5.332, 24.427], [0.345, 8.044, 20.283], [10.716, 8.189, 22.423], [8.972, 8.146, 24.384], [10.26, 9.745, 19.382], [7.223, 2.936, 22.409], [5.263, 4.247, 20.594], [8.974, 1.526, 22.894], [7.01, 3.236, 20.366], [5.477, 6.774, 22.905], [7.226, 4.185, 23.997], [7.772, 5.148, 16.187], [5.534, 7.002, 20.68], [10.717, 1.739, 18.714], [5.722, 0.546, 18.357], [3.725, 9.441, 24.001], [7.227, 5.661, 22.614], [1.976, 10.588, 24.423], [0.312, 3.079, 20.282], [5.474, 10.588, 24.424], [1.972, 8.146, 24.376], [8.977, 5.334, 24.43], [5.242, 5.486, 18.977], [3.693, 2.861, 20.113], [7.225, 9.44, 24.003], [7.241, 4.821, 18.97], [1.975, 6.775, 22.906], [7.226, 0.408, 22.609], [3.722, 8.186, 22.42], [8.987, 7.26, 20.776], [9.734, 5.638, 14.615], [9.008, 4.095, 12.891], [4.021, 8.128, 17.029], [4.019, 9.983, 13.732], [7.37, 10.082, 14.359], [3.596, 6.773, 18.838], [7.751, 9.018, 16.157], [0.025, 10.435, 13.727], [9.541, 1.813, 15.25], [7.666, 2.617, 16.465], [6.607, 7.246, 14.913], [5.452, 4.714, 15.132], [8.36, 1.323, 13.124], [6.02, 8.809, 12.964], [3.957, 1.181, 15.391], [10.351, 4.882, 16.655], [7.3, 2.124, 18.809], [5.53, 6.321, 17.097], [4.849, 9.218, 19.205], [1.786, 5.227, 18.04]]}, "notes_on_the_results": {"known_limit": "Where our DFT code holds a lanthanide's 4f shell in the core, it uses pslibrary's PAW files with an added f projector. That projector was set by agreement with VASP, so a repeat in VASP isn't wholly independent. "}, "run_times": ["melt and quench of 2 cells with the learned potential PET-MAD, 64 runs (164 atoms): 2,916 to 4,838 s each on 4 vCPUs (AMD EPYC, Intel Xeon).", "r²SCAN relaxation in our DFT code, 128 runs (164 atoms): 154 to 1,115 s each on 16 vCPUs (AMD EPYC, Intel Xeon).", "HSE06 single point in our DFT code, 4 runs (164 atoms): 474 to 1,267 s each on 16 vCPUs (AMD EPYC, Intel Xeon)."]}